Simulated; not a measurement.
{"formula": "Lu2CCl2", "space_group": "R-3m", "property": "effective masses", "method": {"name": "r²SCAN+rVV10 without spin–orbit coupling or phonons, as the bare bands' conductivity masses, averaged over each edge's carriers at 300 K", "program": "The DFT code and BoltzTraP2 26.3.1", "known_error": "In our tests against HSE06 with spin–orbit coupling, r²SCAN's mean masses were 8% off for the electrons of 12 semiconductors and 13% off for the holes of nine, which were mostly too light."}, "notes": ["A carrier's mass is the harmonic mean over directions.", "The distance to the next band is the least at one k-point, among the states within 0.1 eV of the edge.", "Spin–orbit coupling splits a degenerate valence top, and can make the holes' density-of-states mass lighter.", "Values are capped at 50 mₑ. A heavier mass is only rough, and the interpolation's noise can make it far too light.", "Coordinates of k are in the reciprocal axes of the conventional cell.", "The remaining notes are on the crystal's structure and ground state.", "The gap in r²SCAN+rVV10 is typically 20 to 30% too narrow, by our tests."], "values": {"electron_mass_mₑ": 0.51, "electron_masses_by_direction_mₑ": {"in the ab plane": 0.34, "along c": "over 50"}, "electron_density_of_states_mass_mₑ": 2.8, "effective_density_of_conduction_states_at_300_K_per_cm3": 1.2e+20, "conduction_bottom_at": "zone-boundary point k = (0.5, 0, 0.5)", "distance_to_the_next_conduction_band_eV": 3.44, "hole_mass_mₑ": 2.4, "hole_masses_by_direction_mₑ": {"in the ab plane": 1.6, "along c": 41}, "hole_density_of_states_mass_mₑ": 4.8, "effective_density_of_valence_states_at_300_K_per_cm3": 2.7e+20, "valence_top_at": "Γ", "distance_to_the_next_valence_band_eV": 0.0}, "structure": {"cell": {"a": 3.577, "c": 27.098}, "sites": [["Lu", "6c", 0, 0, 0.3809], ["C", "3a", 0, 0, 0], ["Cl", "6c", 0, 0, 0.2223]], "relaxed_in": "r²SCAN+rVV10", "starting_structure": "a calculated one from the Materials Project"}, "ground_state": {"method": "r²SCAN+rVV10", "program": "dft", "energy_above_hull_meV_per_atom": 0, "magnetic_order": "none"}, "notes_on_the_results": {"notes": ["Electrons, whose edge lies at the zone-boundary point k = (0.5, 0, 0.5): 0.34 mₑ in the ab plane and 61 along c, with a harmonic mean of 0.51. Their density-of-states mass, with all bands and valleys, is 2.79 mₑ. At the edge's own wavevector, the next band lies 3.52 eV higher. Among the states within 0.1 eV of the edge, that vertical distance falls to about 3.44 eV.", "Two bands meet at the valence top."]}, "run_times": {"this_property": ["r²SCAN+rVV10 single point with band energies, 3 runs (5 atoms, 100 k-points): from 7 s (bands at 72 k-points) to 16 s (bands at 288 k-points) on 4 vCPUs (AMD EPYC), summing to 36 s.", "r²SCAN+rVV10 single point with band energies, 2 runs (5 atoms, 100 k-points, bands at 320 k-points): 8 s each on 16 vCPUs (AMD EPYC).", "BoltzTraP2, band interpolation and Boltzmann transport (5 atoms, 3 bands, 571 irreducible k-points): 9 s on 4 vCPUs (Intel Xeon).", "Together these used 7.3 vCPU-minutes."]}}